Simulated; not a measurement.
{"formula": "SiSe2", "space_group": "P2_1/c", "property": "point defect", "of": {"defect": "O on Se's site", "site": ["Se", "4e", 0.1617, 0.0274, 0.2011]}, "method": {"name": "HSE06 supercell at one k-point, with the atoms held where r²SCAN+rVV10 left them after a search in PBEsol, and corrected for its size", "program": "VASP 6.6.1, with our DFT code for the band gap and the permittivities, and pydefect 0.10.1 for the correction"}, "notes": ["VASP then ran HSE06 on one of the defect's structures and on the perfect cell, with the atoms held. Those are the states that were stable in r²SCAN or might become so, and the hybrid hasn't tested any other charge. The valence-band top is the perfect cell's highest level, moved by r²SCAN's step from its k-point to the true top, and the gap of 3.1 eV is HSE06's by our DFT code.", "An electron that might trap itself beside it wasn't sought. Only the nearest neighbours are listed, so longer bonds may be left out.", "The remaining notes are on the crystal's structure and ground state.", "A crystal with this formula and space group has been made, but this one began from another, predicted structure, and needn't have the same arrangement of atoms.", "The gap in r²SCAN+rVV10 is typically 20 to 30% too narrow, by our tests."], "caution": "Some of these results are doubtful; see the notes after them.", "structure": {"cell": {"a": 6.877, "b": 16.45, "c": 11.982, "beta": 90.69}, "sites": [["Si", "4e", 0.1616, 0.1543, 0.2789], ["Si", "4e", 0.1658, 0.5034, 0.2927], ["Si", "4e", 0.3355, 0.1507, 0.7227], ["Si", "4e", 0.336, 0.693, 0.2247], ["Se", "4e", 0.0888, 0.6707, 0.0996], ["Se", "4e", 0.1617, 0.0274, 0.2011], ["Se", "4e", 0.161, 0.2467, 0.1384], ["Se", "4e", 0.2236, 0.1119, 0.8938], ["Se", "4e", 0.281, 0.0347, 0.6219], ["Se", "4e", 0.3324, 0.6092, 0.3757], ["Se", "4e", 0.3379, 0.676, 0.7879], ["Se", "4e", 0.4177, 0.171, 0.3986]], "relaxed_in": "r²SCAN+rVV10", "starting_structure": "a guess, made by putting other elements into another crystal's structure, and relaxing or resizing it with learned potentials"}, "values": {"host_band_gap_eV": 3.09, "stable_charges": [0], "transition_levels": []}, "ground_state": {"method": "r²SCAN+rVV10", "program": "our DFT code", "energy_above_hull_meV_per_atom": 0, "magnetic_order": "none"}, "notes_on_the_results": {"notes": ["Charges from +2 to −2 were calculated, in a supercell of 96 atoms whose images lie 13.7 Å apart. There, at one mean-value k-point, away from Γ, VASP relaxed 19 defect structures with PBEsol, and then, with r²SCAN+rVV10, the best at each charge that the defect held. A relaxation stops, often at its first step in the second functional, once it is predicted to gain under 4 meV more in the first or 8 meV in the second, and that gain is counted. One that runs out of steps may have up to 50 meV left. The size correction (after Kumagai and Oba) uses a static permittivity of 4.4 to 8.0 by axis. Of three sites it is on the one that is lowest at a charge of 0, by 0.05 and 0.31 eV in PBEsol. Its other charges were started only there, and on another site its levels may differ. Of the eight sites that Se has, only three were calculated.", "The defect is neutral at every Fermi level, with no level found in the gap. No positive state was found to be stable in the gap. No negative state was found to be stable in the gap.", "Counting from the valence-band top, the study from r²SCAN+rVV10's energies, in the same gap, has no level in the gap.", "At a charge of 0, it has 2 Si at 1.66 Å, where Se had 2 Si at 2.29 Å, and lies 0.9 Å off the site.", "HSE06 often makes so wide a gap too narrow, by a few tenths of an eV or, in the widest, by over 2 eV, so levels may lie further from one edge or both than is given, and one just inside the true gap may be missed."], "on_the_method": {"known_error": "This sort of defect wasn't checked systematically, but donors' levels deeper than 0.1 eV were 0.3 eV from measured ones on average, and anion vacancies' 0.5 eV."}}, "run_times": {"this_property": ["Our DFT code, r²SCAN single point, 2 runs (48 atoms): 16 s (8 k-points) and 29 s (36 k-points) on 16 vCPUs (AMD EPYC).", "Our DFT code, r²SCAN single point with band energies, 3 runs (48 atoms): from 18 s (20 k-points, bands at 4 k-points) to 36 s (8 k-points, bands at 28 k-points) on 16 vCPUs (AMD EPYC), summing to 75 s.", "Our DFT code, HSE06 single point with band energies (48 atoms, 4 k-points, bands at 1 k-point): 6.7 min on 32 vCPUs (Intel Xeon).", "Our DFT code, r²SCAN DFPT Γ-point phonons, permittivity and Born charges with their ground state (48 atoms, 12 k-points, 24-point k-mesh for the density and further k-points of its own for the field's response): 7.5 min on 16 vCPUs (AMD EPYC).", "pydefect, finite-size charge corrections, 15 runs: 2 s each on 4 vCPUs (Intel Xeon), summing to 30 s.", "Its runs, timed or not, include those on the perfect crystal, and the semilocal search for the defect's structures."]}}